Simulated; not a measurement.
{"formula": "La3Bi3O11", "space_group": "Pn-3", "property": "relaxed structure and formation energy", "method": {"name": "r²SCAN", "program": "dft", "known_error": "On oxides and halides in our tests, it missed measured formation enthalpies by 0.07 eV per atom and volumes by 1% on average. Its competing phases and elements may have used any of our builds. Put on one zero, their energies agreed within 0.13 meV per atom in nine of ten, but about one magnetic run in fifty ended in another state."}, "notes": ["A learned potential took the relaxation's first steps, and DFT finished it. No distortion of lower symmetry was looked for, except any that an order of spins or orbitals brings, so the crystal may be unstable against one.", "The values with spin–orbit coupling rest on a further run, with no atom moved. All the others leave it out. In our tests on four compounds of Pb, formation energies lay 0.12 eV per atom below measured enthalpies on average without the coupling, and 0.03 below with it.", "The hull is built from a list of measured and predicted phases of these elements, in the same method. Most of those were relaxed by a learned potential and then loosely by DFT, which in a few left the potential's cell as it was.", "Without spin–orbit coupling, which lowers free atoms of Tl, Pb, Bi and Po, the cohesive energy is too high.", "The states at the Fermi level are averaged over about 0.1 eV.", "A label such as La1 counts that element's sites, in the structure's order.", "The formation energy is relative to double hcp La, rhombohedral Bi and O₂ molecules.", "Our list of phases has no other structure of this formula, so none was compared.", "The relaxed crystal is itself among the listed phases, one from the Materials Project."], "caution": "Some of these results are doubtful; see the notes after them.", "structure": {"origin_choice": 2, "cell": {"a": 10.058}, "sites": [["La", "4b", 0, 0, 0], ["La", "8e", 0.3781, 0.3781, 0.3781], ["Bi", "12g", 0.0841, 0.75, 0.25], ["O", "8e", 0.147, 0.147, 0.147], ["O", "12f", 0.6145, 0.25, 0.25], ["O", "24h", 0.0333, 0.0651, 0.7525]], "relaxed_in": "r²SCAN", "before_relaxation": {"source": "a calculated one from the Materials Project", "space_group": "Pn-3", "origin_choice": 2, "cell": {"a": 10.17}, "sites": [["La", "4b", 0, 0, 0], ["La", "8e", 0.3767, 0.3767, 0.3767], ["Bi", "12g", 0.0843, 0.75, 0.25], ["O", "8e", 0.1479, 0.1479, 0.1479], ["O", "12f", 0.6112, 0.25, 0.25], ["O", "24h", 0.0315, 0.062, 0.7538]]}}, "values": {"formation_energy_eV_per_atom": -2.198, "energy_above_hull_meV_per_atom": 92, "cohesive_energy_eV_per_atom": 5.13, "band_gap_eV": 0.0, "states_at_fermi_level_per_eV_per_atom": 0.23, "unenhanced_sommerfeld_coefficient_mJ_per_K2_per_mol_of_atoms": 0.55, "density_g_per_cm3": 7.96, "volume_Å3_per_atom": 14.96, "magnetic_order": "none", "formation_energy_with_spin_orbit_eV_per_atom": -2.115, "band_gap_with_spin_orbit_eV": 0.0, "states_at_fermi_level_with_spin_orbit_per_eV_per_atom": 0.23, "dimensions_of_bonding": 3, "is_polar": false, "nearest_neighbours_Å": {"Bi–O": 2.15, "La–O": 2.35}, "neighbours": {"La1": "8 O (2 at 2.56 and 6 at 2.60 Å) [LaO₈ cube]", "La2": "9 O (3 at 2.35, 3 at 2.77 and 3 at 3.00 Å)", "Bi": "6 O (2 at 2.15, 2 at 2.19 and 2 at 2.20 Å) [BiO₆ octahedron, angles 78 to 115°]", "O1": "4 La (3 at 2.35 and 1 at 2.56 Å)", "O2": "2 Bi at 2.15 Å (102° apart) and 2 La at 3.00 Å", "O3": "2 Bi at 2.19 and 2.20 Å (117° apart) and 2 La at 2.60 and 2.77 Å"}, "shortest_distances_of_other_pairs_Å": {"Bi–Bi": 3.34, "La–La": 3.64, "La–Bi": 3.66}, "lowest_mixture_of_other_formulas": [{"formula": "LaBiO4", "space_group": "P2_1/c", "share_of_atoms": 0.635, "formation_energy_eV_per_atom": -2.173, "structure_is_from": "our own calculations"}, {"formula": "La3Bi5O12", "space_group": "I-43m", "share_of_atoms": 0.235, "formation_energy_eV_per_atom": -2.251, "structure_is_by_analogy": true}, {"formula": "La3BiO7", "space_group": "Cmcm", "share_of_atoms": 0.129, "formation_energy_eV_per_atom": -2.929, "structure_is_from": "Alexandria"}], "energy_above_that_mixture_meV_per_atom": 92}, "notes_on_the_results": {"notes": ["Through its 8 O, La1 shares edges with 6 La and 6 Bi. Through its 9 O, La2 shares faces with 3 La, edges with 3 La and 3 Bi, and corners with 6 Bi. Through its 6 O, Bi shares edges with 4 La and 1 Bi, and corners with 4 La and 4 Bi (Bi–O–Bi 117°).", "No lower state came from starting with parallel spins.", "Its Fermi level lies about 1.3 eV above a gap of about 0.6 eV, with 8 electrons between them for every 68 atoms.", "By the formula's charges, its Bi has a partly filled s shell, so in the real crystal those ions may split into two valences and open a gap. In our tests BaBiO₃, SrBiO₃ and BiO₂ were metals with one Bi site, but had gaps in lower forms with two."]}, "run_times": {"relaxation_and_ground_state": ["The learned potential PET-MAD, first guess at the structure, which DFT may not use (68 atoms): 13 s on 4 vCPUs (AMD EPYC).", "r²SCAN single point, 3 runs (68 atoms, 3×3×3 k-mesh): from 35 s (spin-polarised, light settings) to 59 s (light settings) on 4 vCPUs, summing to 2.4 min.", "r²SCAN single point, 2 runs (68 atoms): 12 s (3×3×3 k-mesh, spin-polarised, light settings) and 21 s (5×5×5 k-mesh) on 16 vCPUs (AMD EPYC).", "r²SCAN relaxation (68 atoms, 54 k-points, 6 steps): 5 s on one H100 GPU.", "r²SCAN single point with band energies (68 atoms, 54 k-points, bands at 32 k-points): 41 s on 16 vCPUs (AMD EPYC).", "r²SCAN single point with density of states (68 atoms, 3×3×3 k-mesh, 6×6×6 k-mesh for the density of states): 4 s on one H100 GPU.", "r²SCAN+SOC single point with density of states (68 atoms, 3×3×3 k-mesh, 6×6×6 k-mesh for the density of states): 2.1 min on 16 vCPUs (AMD EPYC).", "Together these used 64 vCPU-minutes and 8 s of an H100."]}}